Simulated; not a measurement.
{"formula": "YMgIn", "space_group": "P6_3/mmc", "property": "electric field gradients and quadrupole couplings", "method": {"name": "r²SCAN", "program": "dft", "known_error": "In our tests on 74 crystals, 83 quadrupole couplings of various elements lay typically 10% from the measured ones, and within 25% four times in five, though small ones can be far off."}, "notes": ["The gradients are for atoms at rest. Vzz is the tensor's principal value of largest size. A coupling is the size of eQVzz/h, for the isotope's tabulated quadrupole moment Q (Stone, IAEA, INDC(NDS)-0833, 2021).", "Spin–orbit coupling is left out, which can move the gradients at and beside In. In our tests it moved some heavy elements' by next to nothing, and Bi's in Bi₂Se₃ by over half."], "caution": "Some of these results are doubtful; see the notes after them.", "values": {"sites": {"Y": {"Vzz_1e21_V_per_m2": -6.19, "asymmetry": 0.0}, "Mg": {"Vzz_1e21_V_per_m2": 1.85, "asymmetry": 0.0, "isotope": "25Mg", "quadrupole_coupling_size_MHz": 8.91, "highest_NQR_line_MHz": 2.67}, "In": {"Vzz_1e21_V_per_m2": 6.61, "asymmetry": 0.0, "Vzz_axis": "along c", "isotope": "115In", "quadrupole_coupling_size_MHz": 123, "highest_NQR_line_MHz": 20.6}}}, "structure": {"cell": {"a": 4.902, "c": 7.25}, "sites": [["Y", "2a", 0, 0, 0], ["Mg", "2c", "1/3", "2/3", 0.25], ["In", "2d", "1/3", "2/3", 0.75]], "relaxed_in": "r²SCAN", "starting_structure": "a calculated one from the Alexandria database"}, "ground_state": {"method": "r²SCAN", "program": "dft", "energy_above_hull_meV_per_atom": 37, "magnetic_order": "none"}, "notes_on_the_results": {"notes": ["By Löwdin's projections, In's p orbital along the axis of Vzz holds 1.05 electrons, and the two across it 1.09 each on average. These counts move charge from anions to cations, so they compare only between sites with like neighbours, and to about 0.03 electron. In our tests an imbalance of under 0.2 electron followed the gradient poorly.", "At Y and Mg, a coarser mesh of k-points may change the gradient by up to a quarter, or by 0.04 × 10²¹ V/m² where it is small.", "The remaining notes are on the crystal's structure and ground state.", "The crystal lies 37 meV per atom above another structure of this formula, one from the Materials Project in space group P-62m."]}, "run_times": {"this_property": ["r²SCAN single point with electric field gradients (6 atoms, 3,468 k-points): 9 s on 16 vCPUs (AMD EPYC).", "r²SCAN single point with electric field gradients (6 atoms, 1,521 k-points): 10 s on 4 vCPUs (AMD EPYC).", "r²SCAN single point (6 atoms, 700 k-points): 10 s on 4 vCPUs (AMD EPYC).", "Together these used 3.7 vCPU-minutes."]}}